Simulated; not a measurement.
{"formula": "Sc4MgPtCu2", "space_group": "R-3m", "property": "optical response and colour of a metal", "method": {"name": "r²SCAN", "program": "dft", "known_error": "In our tests on 21 metals, its reflectance near 633 nm missed the measured one by 4 percentage points in the median, but by 19 to 28 in copper, TiN and AuAl₂, and in an earlier test by 38 in VN."}, "notes": ["The spectrum is that of independent particles, without local fields or spin–orbit coupling. The free electrons' damping isn't calculated, but taken as 0.1 eV. The transitions between bands are smeared by 0.1 eV, and their lifetimes, which would smooth peaks and dips, are left out.", "A reflectance is a flat surface's at normal incidence, and the colour is that of its mirror reflection in daylight. They and ε are means over polarisations. The film is free-standing and has that mean ε, and the sunlight is AM1.5G. The sphere is far smaller than the wavelength, and a value for a range is a mean over photon energy.", "r²SCAN puts the filled d bands of Cu too high, so any transitions from them begin too low, in a true metal by some tenths of an eV.", "The lowest plasmon is taken as the first energy at which ε₁ rises through zero with an ε₂ under 2, or under 5 if that zero is sharp. The strongest peak of energy loss can lie far higher. Over 8 eV ε₁ often grazes zero, so the plasmon can be many eV wide, and another zero could have counted. Its energy hasn't been tested against measurement."], "values": {"unscreened_plasma_energy_of_free_electrons_eV": 3.39, "least_unscreened_plasma_energy_over_polarisations_eV": 3.08, "polarisation_of_plasmon_and_onset": "across c", "lowest_plasmon_eV": 12.93, "interband_onset_eV": null, "reflectance_percent": {"450 nm": 40, "550 nm": 51, "633 nm": 51, "650 nm": 52}, "permittivity_at_633_nm": {"ε1": -2.5, "ε2": 13}, "interband_ε2": {"0.5 eV": 73, "0.75 eV": 42, "1 eV": 26, "1.25 eV": 20, "1.5 eV": 16, "2 eV": 13, "3 eV": 8.1, "5 eV": 7.6}, "plasmonic_quality_−ε1/ε2_at_633_nm": 0.19, "colour_CIELAB": {"L*": 76, "a*": -3, "b*": 10, "C*": 10}, "sunlight_absorbed_by_an_opaque_piece_percent": 42, "daylight_through_a_10_nm_film_percent": 35, "width_of_hyperbolic_range_eV": 0.0, "absorption_of_a_small_sphere_in_water_um2_per_um3": {"400 to 700 nm": 24, "700 to 1350 nm": 7.2}, "mean_interband_ε2_from_800_to_2500_nm": 31}, "structure": {"cell": {"a": 4.694, "c": 23.297}, "sites": [["Sc", "6c", 0, 0, 0.1309], ["Sc", "6c", 0, 0, 0.3835], ["Mg", "3a", 0, 0, 0], ["Pt", "3b", 0, 0, 0.5], ["Cu", "6c", 0, 0, 0.2621]], "relaxed_in": "r²SCAN", "starting_structure": "a calculated one from the Alexandria database"}, "ground_state": {"method": "r²SCAN", "program": "dft", "energy_above_hull_meV_per_atom": 54, "magnetic_order": "none"}, "notes_on_the_results": {"notes": ["The free electrons' plasma energy is 3.39 eV (3.5 across c and 3.1 along c). The plasmon is given for light polarised across c, where the crystal conducts best. That polarisation's ε₁ first rises through zero at 2.69 eV, but with an ε₂ of 7.2 that is too damped to count as a plasmon. The lowest zero that is sharp, or has little loss, is the plasmon at 12.93 eV.", "Up to 8 eV, the mean ε₂ of the transitions between bands has a local peak of 9.1 at 5.4 eV. For light polarised across c, the ε₂ of the transitions between bands is already over 1 at 0.3 eV, the lowest energy that is looked at, so no onset is given. A clear window, in which it stays under 1 just above the plasmon, is looked for only where the plasmon lies under 5 eV.", "At 633 nm, depending on the polarisation, it reflects 51% across c and 53% along c, a contrast of 2 points.", "The absorption of a small sphere of it in water has no strong, clear peak between 0.5 and 5 eV, but rises to 50 μm² per μm³ by 5 eV. The sphere's plasmon needs ε₁ near −3.5 and a small ε₂.", "From 2.70 eV to 3.73 eV, ε₁ is negative for one polarisation and positive for another, and that is the widest of several such stretches. But to count as hyperbolic it has to be larger in size than ε₂ in both, and no such range is 0.05 eV wide. Within that stretch it comes nearest at 2.97 eV, where ε is 1.5 + 7.6i across c and −1.8 + 9.1i along c."]}, "run_times": {"this_property": ["r²SCAN single point with independent-particle optics (8 atoms, 500 k-points, 125 bands, k·p interpolation between the k-points): 80 s on 4 vCPUs (Intel Xeon)."]}}